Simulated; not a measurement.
{"formula": "Ce2USe3S3", "space_group": "P-62m", "property": "band gap", "method": {"name": "HSE06, without phonons or spin–orbit coupling", "program": "dft", "known_error": "In our tests HSE06 left no gap in two magnets that are measured to have one of about 1 eV or more."}, "notes": ["The calculation keeps the crystal's symmetry, so it could miss a gap that needs orbitals or charges to order, or atoms to pair.", "The remaining notes are on the crystal's structure and ground state.", "r²SCAN leaves the 4f electron of trivalent Ce at the Fermi level, which can make an insulator a metal. A partly filled 4f shell has several states in r²SCAN, and a calculation can end in one that is up to 0.1 eV per atom above the lowest.", "A partly filled 5f shell has several states in r²SCAN, and a calculation can end in one that is up to 0.1 eV per atom above the lowest, with another gap and another ranking of the magnetic orders.", "The ground state's moments on uranium are the spins alone, without the orbital moments that spin–orbit coupling brings. The real moments on uranium, and their order, may be quite different, or they may vanish.", "r²SCAN puts the filled 5f levels of uranium too high and the empty ones too low, which can close a gap, and then makes its magnetic order unreliable.", "r²SCAN can give a metal moments that are too large, or that the real one lacks, and can choose the wrong order."], "caution": "The crystal's structure or ground state is in some doubt; see the notes after the results.", "values": {"band_gap_eV": 0.0}, "structure": {"cell": {"a": 7.531, "c": 4.098}, "sites": [["Ce", "2c", "1/3", "2/3", 0], ["U", "1b", 0, 0, 0.5], ["Se", "3g", 0.4027, 0, 0.5], ["S", "3f", 0.7497, 0, 0]], "relaxed_in": "r²SCAN", "starting_structure": "a calculated one from the Alexandria database"}, "ground_state": {"method": "r²SCAN", "program": "dft", "energy_above_hull_meV_per_atom": 43, "band_gap_eV": 0.0, "band_gap_with_spin_orbit_eV": 0.0, "magnetic_order": "ferromagnetic", "kind_of_order_is_decided_in_this_method": false}, "notes_on_the_results": {"notes": ["Neither spin has a gap at the Fermi level in HSE06.", "The remaining notes are on the crystal's structure and ground state.", "The magnetic order is undecided, since the lowest states are too close to rank with confidence."]}, "run_times": {"this_property": ["HSE06 single point with band energies, 3 runs (9 atoms, 112 k-points, bands at 9 k-points, spin-polarised): 4.3 to 17 min each on 16 vCPUs, summing to 32 min.", "PBEsol+U single point, 3 runs (9 atoms, 16 k-points, spin-polarised): 14 to 28 s each on 4 vCPUs (Intel Xeon), summing to 67 s.", "PBEsol+U search for the lowest filling of the orbitals (9 atoms, 16 k-points, spin-polarised, light settings): 3.5 min on 4 vCPUs (Intel Xeon).", "HSE06 single point with band energies, with its SCF unconverged, 2 runs (9 atoms, 112 k-points, bands at 9 k-points, spin-polarised): 62 s to 1.9 min each on 16 vCPUs (AMD EPYC).", "Together these used 9.5 vCPU-hours."]}}